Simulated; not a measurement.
{"formula": "RbTlPtF6", "space_group": "P312", "property": "electric field gradients and quadrupole couplings", "method": {"name": "r²SCAN", "program": "dft", "known_error": "In our tests on 74 crystals, 83 quadrupole couplings of various elements lay typically 10% from the measured ones, and within 25% four times in five, though small ones can be far off."}, "notes": ["The gradients are for atoms at rest. Vzz is the tensor's principal value of largest size. A coupling is the size of eQVzz/h, for the isotope's tabulated quadrupole moment Q (Stone, IAEA, INDC(NDS)-0833, 2021).", "Spin–orbit coupling is left out, which can move the gradients at and beside Tl and Pt. In our tests it moved some heavy elements' by next to nothing, and Bi's in Bi₂Se₃ by over half.", "We haven't compared a gradient at Tl with measurement, so the known error doesn't cover it.", "The remaining notes are on the crystal's structure and ground state.", "In our tests on compounds of Rh, Ir, Pd, Pt or Au with oxygen or a halogen, the gap in r²SCAN was typically 30 to 50% narrower than HSE06's, which may itself be too wide.", "With spin–orbit coupling a gap in r²SCAN is usually too narrow, so it needn't be nearer the real one than the gap without."], "structure": {"cell": {"a": 6.442, "c": 5.208}, "sites": [["Rb", "1a", 0, 0, 0], ["Tl", "1d", "1/3", "2/3", 0.5], ["Pt", "1f", "2/3", "1/3", 0.5], ["F", "6l", 0.4154, 0.0865, 0.7125]], "relaxed_in": "r²SCAN", "starting_structure": "a calculated one from the Alexandria database"}, "values": {"sites": {"Rb": {"Vzz_1e21_V_per_m2": 1.5, "asymmetry": 0.0, "Vzz_axis": "along c", "isotope": "87Rb", "quadrupole_coupling_size_MHz": 4.83, "highest_NQR_line_MHz": 2.41}, "Tl": {"Vzz_1e21_V_per_m2": 11.7, "asymmetry": 0.0}, "Pt": {"Vzz_1e21_V_per_m2": null}, "F": {"Vzz_1e21_V_per_m2": 21.0, "asymmetry": 0.08}}}, "ground_state": {"method": "r²SCAN", "program": "dft", "energy_above_hull_meV_per_atom": 71, "magnetic_order": "none"}, "notes_on_the_results": {"notes": ["In 10²¹ V/m², Vzz comes out as +0.06 (asymmetry 0.00) at Pt. That isn't given as a value, since it's what is left of large parts that cancel, on which our codes have disagreed."]}, "run_times": {"this_property": ["r²SCAN single point with electric field gradients (9 atoms, 252 k-points): 13 s on 4 vCPUs (Intel Xeon)."]}}